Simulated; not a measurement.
{"formula": "NaAlGe", "space_group": "P4/nmm", "property": "sound speeds, the Debye temperature, and rough estimates of the thermal conductivity", "method": {"name": "Christoffel's equation for sound, starting from the crystal as relaxed in r²SCAN+rVV10", "program": "dft", "run_in": "r²SCAN+rVV10", "by_quantity": ["Debye temperature, longitudinal speed of sound, transverse speed of sound: r²SCAN+rVV10, from the elastic constants"], "in_general": "The elastic constants, from strained cells in the ground state's own method, give the speeds and the Debye temperature. Cahill's model gives the conductivity of a glass, and Slack's formula a rough one for the crystal, with no scattering calculated and the anharmonicity guessed from Poisson's ratio. In our test on 51 measured crystals, with r²SCAN's elastic constants, Slack's was typically off by a factor of 2.6, either way. The ground state's own program gives the stresses. Our own scripts fit the elastic constants to them, and apply the published formulas."}, "structure": {"origin_choice": 2, "cell": {"a": 4.134, "c": 7.32}, "sites": [["Na", "2c", 0.25, 0.25, 0.3618], ["Al", "2a", 0.75, 0.25, 0], ["Ge", "2c", 0.25, 0.25, 0.7851]], "relaxed_in": "r²SCAN+rVV10", "starting_structure": "a measured one from the Crystallography Open Database"}, "values": {"longitudinal_sound_speed_of_a_polycrystal_in_km/s": 4.96, "shear_sound_speed_of_a_polycrystal_in_km/s": 2.91, "Debye_mean_of_the_sound_speeds_in_km/s": 3.2, "highest_sound_speed_in_any_direction_in_km/s": 5.66, "lowest_sound_speed_in_any_direction_in_km/s": 2.57, "acoustic_impedance_of_a_polycrystal_in_MRayl": 16.2, "Debye_temperature_from_the_elastic_constants_in_K": 347, "least_lattice_thermal_conductivity_at_300_K_by_Cahill's_model_in_W/(m_K)": 0.73, "lattice_thermal_conductivity_at_300_K_by_Slack's_formula_in_W/(m_K)": null}, "notes_on_the_results": {"notes": ["Sound, from the elastic constants by the DFT code's r²SCAN+rVV10: in a polycrystal 4.96 km/s lengthwise and 2.91 in shear, from a bulk modulus of 43.4 GPa, a shear modulus of 27.6 GPa and a density of 3.25 g/cm³. Its acoustic impedance is 16.2 MRayl.", "The three waves' speeds in km/s are 5.66, 2.69 and 2.57 along a; 4.67, 2.69 and 2.69 along c. Over all directions they range from 2.57 to 5.66.", "Debye temperature: 347 K, from a mean speed of 3.20 km/s, which is over the single crystal's directions and weights the slowest waves most.", "Cahill's model gives 0.73 W/(m K) at 300 K for the conductivity that its lattice would have as a glass, which is roughly the least that it could have.", "In r²SCAN+rVV10 it is a metal, whose electrons carry and scatter heat, so Slack's estimate is left out."]}, "run_times": {"this_calculation": ["r²SCAN+rVV10 relaxation in a fixed cell for the elastic constants, 4 runs (6 atoms, 2,560 k-points): from 22 s (3 steps) to 58 s (4 steps) on 16 vCPUs (AMD EPYC), summing to 2.8 min."]}}